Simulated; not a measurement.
{"formula": "WMo2Te2Se4", "space_group": "P3m1", "property": "point defect", "of": {"defect": "Se vacancy", "site": ["Se", "1a", 0, 0, 0.3891]}, "method": {"name": "HSE06 supercell at one k-point, with the atoms held where r²SCAN+rVV10 left them after a search in PBEsol, and corrected for its size", "program": "VASP 6.6.1, with our DFT code for the band gap and the permittivities, and pydefect 0.10.1 for the correction", "known_error": "Seven anion vacancies' levels were 0.5 eV from measured ones on average."}, "notes": ["The remaining notes are on the crystal's structure and ground state.", "Without spin–orbit coupling, a narrow gap in r²SCAN+rVV10 of a compound of Sb, Te, Hg or Tl can be too wide as well as too narrow."], "caution": "Some of these results are doubtful; see the notes after them.", "values": {"stable_charges": null, "transition_levels": null}, "structure": {"cell": {"a": 3.375, "c": 20.897}, "sites": [["W", "1a", 0, 0, 0], ["Mo", "1b", "1/3", "2/3", 0.3109], ["Mo", "1b", "1/3", "2/3", 0.6703], ["Te", "1a", 0, 0, 0.5813], ["Te", "1a", 0, 0, 0.7593], ["Se", "1a", 0, 0, 0.2327], ["Se", "1a", 0, 0, 0.3891], ["Se", "1b", "1/3", "2/3", 0.0784], ["Se", "1b", "1/3", "2/3", 0.9215]], "relaxed_in": "r²SCAN+rVV10", "starting_structure": "a calculated one from the Alexandria database"}, "ground_state": {"method": "r²SCAN+rVV10", "program": "our DFT code", "energy_above_hull_meV_per_atom": 39, "magnetic_order": "none"}, "notes_on_the_results": {"notes": ["Charges from +2 to −2 were calculated, in a supercell of 81 atoms whose images lie 10.1 Å apart. There, at one mean-value k-point, away from Γ, VASP relaxed eleven defect structures with PBEsol, and then, with r²SCAN+rVV10, the best at each charge that the defect held. A relaxation stops, often at its first step in the second functional, once it is predicted to gain under 4 meV more in the first or 8 meV in the second, and that gain is counted. One that runs out of steps may have up to 50 meV left. The size correction (after Kumagai and Oba) uses a static permittivity taken as 6.2 to 17.3 by axis. In our DFT code's perturbation theory with r²SCAN a polar vibration is too near zero in frequency to fix the permittivity, and that vibration is taken as real and very soft. Of three sites it is on the one that is lowest at a charge of +2, by 0.08 and 0.37 eV in PBEsol. Its other charges were started only there, and on another site its levels may differ. Of the four sites that Se has, only three were calculated.", "VASP then ran HSE06 on three of the defect's structures and on the perfect cell, with the atoms held. Those are the states that were stable in r²SCAN or might become so, and the hybrid hasn't tested any other charge. The valence-band top is the perfect cell's highest level, moved by r²SCAN's step from its k-point to the true top, and the gap of 0.9 eV is HSE06's by our DFT code. These values leave out spin–orbit coupling, which narrows the ground state's gap by 0.05 eV.", "Its levels in HSE06 aren't settled, since not every run finished soundly.", "Counting from the valence-band top, the study from r²SCAN+rVV10's energies, in the same gap, has (0/−1) at 0.55 eV.", "These further numbers aren't settled. By HSE06's own states, at 0 and −1, (0/−1) lies 0.35 eV above the valence-band top."]}, "run_times": {"this_property": ["Our DFT code, r²SCAN single point, 2 runs (9 atoms): 12 s (98 k-points) and 15 s (242 k-points) on 4 vCPUs (AMD EPYC).", "Our DFT code, r²SCAN single point with band energies, 3 runs (9 atoms, 144 k-points): from 14 s (bands at 25 k-points) to 32 s (bands at 102 k-points) on 4 vCPUs, summing to 68 s.", "Our DFT code, HSE06 single point with band energies (9 atoms, 144 k-points, bands at 4 k-points): 3.8 min on 16 vCPUs (Intel Xeon).", "Our DFT code, HSE06 single point (9 atoms, 144 k-points): 1.9 min on 16 vCPUs (Intel Xeon).", "Our DFT code, r²SCAN DFPT Γ-point phonons, permittivity and Born charges with their ground state (9 atoms, 242 k-points, 1,296-point k-mesh for the field's response in a reduced basis): 17 min on 16 vCPUs (Intel Xeon).", "pydefect, finite-size charge corrections, 12 runs: 2 to 4 s each on 4 vCPUs (AMD EPYC), summing to 37 s.", "Its runs, timed or not, include those on the perfect crystal, and the semilocal search for the defect's structures."]}}